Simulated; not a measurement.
{"material": "amorphous Sn₄₃Ga₃₆Si₂₁ oxide", "family": "amorphous oxide semiconductors", "design": {"base": "Sn", "second": "Ga", "second_percent": 36, "third": "Si", "third_percent": 21, "fourth": null, "fourth_percent": 0}, "nominal_atomic_percent": {"Ga": 12.77, "O": 64.54, "Si": 7.45, "Sn": 15.25}, "method": "One cell of this glass, which learned potentials quenched from the melt and DFT then relaxed. One cell's values scatter about the glass's. Springs kept the hot anions from pairing. So fast a quench leaves more disorder than a real glass has, and the composition may really crystallise or unmix. VASP then calculated the cells in r²SCAN+rVV10 at one k-point, without spin. A cell counts as relaxed if no force is over 0.15 eV/Å. A learned potential proposes how the ions follow a strain or a field, and directions in which it slides are pinned. That can leave one cell's modulus a fifth too high. The moduli are Voigt's averages, an upper bound. Neighbours are counted within 1.32 times the cation's usual distance to its three nearest anions, and their means are over the cations. The mean bond length averages each kind of bond's median. The formation energy is from the elements' crystals and molecules, whose runs had their own cutoff and k-meshes, with no correction. The electrons' responses are plain r²SCAN's. The spectrum is of independent electrons on a finer mesh, with the empty bands raised by HSE06's shift. Tauc's line is fitted where α is 30,000 to 200,000 per cm, and no gap is given where it ends well below the cells' lowest transitions. The index is at 633 nm, from ε∞ in a finite field, with that spectrum's dispersion.", "check_against_measurements": {"summary": "Against measurements on dense films and bulk glasses of oxides and oxynitrides, this method's mean error, and its root-mean-square error in a change, were: density 1% low and 5% (45 cases); Young's modulus 18% low and 21% (29 cases); index 1% high and 3% (34 cases); dielectric constant κ 3% low and 37% (76 cases); Tauc gap 13% low and 23% (31 cases, and 1 with no value). Over amorphous materials of all sorts, they were 1% high and 2% for 50 bond lengths, and 1% high and 13% for 53 coordination numbers. No formation energy or thermal conductivity was compared.", "properties": {"density": {"bar": "met", "least_change_taken_as_resolved": "12%"}, "Young's modulus": {"bar": "missed, with an error in a change of 21% (23% among films), against a bar of 11% and 64% for predicting no change", "least_change_taken_as_resolved": "26%"}, "refractive index": {"bar": "missed, with an error in a change of 4.1% among films, against a bar of 3.5% and 19% for predicting no change", "least_change_taken_as_resolved": "7%"}, "dielectric constant κ": {"bar": "missed, with an error in a change of 37% (45% among films), against a bar of 15% and 90% for predicting no change", "least_change_taken_as_resolved": "57%"}, "mean bond length": {"bar": "missed, with an error in a change of 2.7% among films, against a bar of 2% and 22% for predicting no change", "least_change_taken_as_resolved": "4%"}, "mean coordination number": {"bar": "missed, with an error in a change of 13% (15% among films), against a bar of 10% and 69% for predicting no change", "least_change_taken_as_resolved": "17%"}}}, "atoms_in_the_cell": {"Ga": 12, "O": 64, "Si": 8, "Sn": 15}, "density_g_per_cm3": 5.168, "youngs_modulus_gpa": 100.638, "mean_coordination": 5.0, "mean_bond_length_angstrom": 1.935, "formation_energy_ev_per_atom": -2.063, "bulk_modulus_gpa": 85.293, "shear_modulus_gpa": 38.608, "failures": [], "structure_from_the_learned_potential": {"cubic_cell_side_angstrom": 10.763, "positions_angstrom": {"Ga": [[0.883, 6.329, 9.435], [6.188, 0.564, 8.807], [9.989, 9.19, 7.518], [10.453, 1.597, 7.917], [5.729, 10.508, 3.146], [0.258, 6.547, 6.21], [4.965, 2.139, 4.423], [0.2, 10.728, 3.16], [10.429, 8.505, 1.096], [7.899, 5.874, 5.599], [8.222, 0.344, 5.796], [9.691, 4.341, 7.341]], "O": [[6.634, 5.38, 4.316], [6.556, 2.464, 8.179], [8.702, 7.103, 3.971], [7.449, 7.796, 1.789], [10.1, 9.05, 3.182], [3.633, 7.708, 1.303], [4.789, 8.579, 7.096], [2.515, 0.664, 10.369], [6.051, 9.55, 9.447], [8.079, 2.152, 6.005], [5.621, 5.493, 1.201], [9.324, 3.009, 8.625], [10.236, 1.321, 2.102], [0.628, 7.921, 10.352], [10.241, 8.239, 5.807], [9.735, 5.356, 5.618], [5.763, 9.6, 1.212], [2.819, 4.201, 4.962], [8.076, 9.434, 5.058], [6.789, 10.43, 7.136], [1.637, 1.29, 7.586], [6.053, 0.646, 4.849], [4.849, 1.786, 10.007], [2.007, 6.829, 6.117], [6.995, 7.161, 6.423], [4.472, 5.614, 6.983], [9.111, 2.951, 0.495], [8.269, 5.25, 1.965], [7.693, 1.022, 10.078], [2.996, 3.548, 7.939], [1.068, 2.488, 4.16], [7.755, 4.499, 6.96], [7.875, 2.985, 3.432], [6.368, 2.96, 0.977], [7.493, 10.449, 2.646], [5.626, 3.33, 5.833], [9.601, 0.16, 7.113], [2.641, 6.236, 8.703], [2.248, 8.12, 3.482], [4.664, 4.727, 9.557], [4.496, 0.582, 7.853], [9.942, 6.826, 1.576], [0.603, 4.857, 10.432], [10.593, 5.929, 7.951], [0.589, 10.049, 1.055], [8.778, 9.587, 0.585], [3.171, 8.869, 9.379], [1.012, 9.034, 8.035], [4.424, 9.563, 4.099], [9.809, 0.735, 4.542], [10.623, 0.526, 9.54], [7.319, 4.968, 9.922], [1.913, 10.67, 3.652], [4.298, 6.551, 3.741], [10.716, 4.134, 2.747], [2.148, 5.773, 2.364], [3.58, 1.456, 5.445], [5.778, 7.065, 9.768], [4.818, 3.683, 3.357], [2.711, 3.052, 1.415], [8.695, 8.415, 8.476], [0.112, 3.045, 6.642], [2.748, 9.544, 5.883], [4.681, 1.171, 2.686]], "Si": [[6.988, 3.077, 6.709], [9.275, 8.576, 4.513], [8.523, 6.787, 2.389], [2.76, 9.452, 4.223], [3.702, 5.021, 8.269], [7.389, 9.392, 1.451], [3.157, 6.998, 2.691], [5.854, 5.54, 10.373]], "Sn": [[4.702, 5.147, 5.054], [9.735, 2.541, 3.738], [2.025, 3.939, 3.044], [1.403, 9.846, 9.919], [10.024, 4.654, 0.996], [1.979, 2.573, 5.991], [9.468, 0.809, 0.356], [6.802, 8.421, 7.876], [4.473, 2.296, 1.103], [3.186, 1.682, 8.838], [7.612, 3.026, 9.875], [2.823, 8.095, 7.401], [4.749, 10.406, 6.116], [6.6, 4.261, 2.544], [4.705, 8.526, 10.624]]}}, "structure_relaxed_by_dft": {"cubic_cell_side_angstrom": 10.75, "positions_angstrom": {"Ga": [[0.883, 6.322, 9.433], [6.182, 0.571, 8.8], [9.974, 9.168, 7.519], [10.441, 1.584, 7.899], [5.736, 10.483, 3.138], [0.268, 6.532, 6.181], [4.96, 2.131, 4.408], [0.226, 10.733, 3.147], [10.435, 8.501, 1.14], [7.889, 5.881, 5.577], [8.194, 0.345, 5.778], [9.676, 4.334, 7.322]], "O": [[6.614, 5.364, 4.306], [6.549, 2.468, 8.169], [8.69, 7.092, 3.973], [7.458, 7.804, 1.79], [10.097, 9.04, 3.171], [3.627, 7.727, 1.315], [4.779, 8.56, 7.084], [2.5, 0.675, 10.354], [6.048, 9.544, 9.452], [8.066, 2.165, 5.985], [5.613, 5.513, 1.209], [9.318, 2.998, 8.615], [10.228, 1.346, 2.103], [0.625, 7.911, 10.361], [10.226, 8.231, 5.798], [9.726, 5.331, 5.587], [5.762, 9.589, 1.225], [2.8, 4.199, 4.966], [8.045, 9.423, 5.02], [6.782, 10.41, 7.13], [1.635, 1.276, 7.569], [6.06, 0.639, 4.842], [4.842, 1.758, 9.995], [2.028, 6.818, 6.103], [6.982, 7.169, 6.407], [4.47, 5.611, 6.986], [9.103, 2.956, 0.493], [8.246, 5.247, 1.968], [7.673, 1.022, 10.08], [2.987, 3.546, 7.938], [1.087, 2.452, 4.132], [7.735, 4.512, 6.957], [7.85, 2.958, 3.398], [6.342, 2.971, 0.96], [7.513, 10.48, 2.62], [5.604, 3.326, 5.824], [9.574, 0.15, 7.102], [2.646, 6.238, 8.708], [2.227, 8.104, 3.482], [4.656, 4.709, 9.561], [4.482, 0.574, 7.839], [9.951, 6.803, 1.605], [0.611, 4.841, 10.433], [10.595, 5.917, 7.932], [0.624, 10.049, 1.081], [8.79, 9.583, 0.574], [3.17, 8.871, 9.384], [1.018, 9.019, 8.035], [4.427, 9.53, 4.099], [9.802, 0.727, 4.542], [10.603, 0.508, 9.533], [7.312, 4.97, 9.913], [1.948, 10.668, 3.63], [4.29, 6.563, 3.758], [10.701, 4.138, 2.76], [2.169, 5.751, 2.35], [3.58, 1.449, 5.44], [5.756, 7.058, 9.744], [4.784, 3.682, 3.338], [2.69, 3.046, 1.391], [8.681, 8.374, 8.48], [0.102, 3.029, 6.6], [2.739, 9.537, 5.88], [4.681, 1.162, 2.671]], "Si": [[6.972, 3.088, 6.697], [9.262, 8.57, 4.502], [8.516, 6.778, 2.39], [2.76, 9.434, 4.22], [3.697, 5.015, 8.272], [7.401, 9.398, 1.443], [3.153, 6.993, 2.692], [5.845, 5.536, 10.365]], "Sn": [[4.685, 5.148, 5.056], [9.714, 2.543, 3.755], [2.026, 3.922, 3.034], [1.4, 9.83, 9.926], [10.011, 4.658, 1.005], [1.975, 2.557, 5.969], [9.455, 0.825, 0.361], [6.785, 8.406, 7.883], [4.455, 2.292, 1.096], [3.182, 1.679, 8.82], [7.606, 3.028, 9.862], [2.822, 8.086, 7.399], [4.746, 10.388, 6.105], [6.58, 4.256, 2.537], [4.704, 8.522, 10.619]]}}, "run_times": ["melt and quench on the learned potential PET-MAD-S 1.6 (with VASP's single points, to correct its pressure), 6 runs (96 to 101 atoms): 2,018 to 4,549 s each on 16 vCPUs (AMD EPYC, Intel Xeon).", "r²SCAN+rVV10 relaxation in VASP, 6 runs (96 to 101 atoms): 611 to 2,996 s each on 16 vCPUs (AMD EPYC, Intel Xeon).", "r²SCAN response to a field in VASP, 4 runs (96 to 101 atoms): 1,898 to 2,483 s each on 16 vCPUs (AMD EPYC).", "r²SCAN+rVV10 force constants in VASP, 4 runs (96 to 101 atoms): 1,352 to 1,745 s each on 16 vCPUs (AMD EPYC, Intel Xeon).", "r²SCAN+rVV10 elastic constants in VASP, 6 runs (96 to 101 atoms): 1,845 to 2,884 s each on 16 vCPUs (AMD EPYC, Intel Xeon).", "HSE06 levels in VASP, 4 runs (96 to 101 atoms): 262 to 314 s each on 16 vCPUs (AMD EPYC, Intel Xeon).", "r²SCAN optical spectrum in VASP, 4 runs (96 to 101 atoms): 1,517 to 2,414 s each on 16 vCPUs (AMD EPYC, Intel Xeon)."]}